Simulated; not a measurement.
{"formula": "YMg2Ag2", "space_group": "P-3m1", "property": "electric field gradients and quadrupole couplings", "method": {"name": "r²SCAN", "program": "dft", "known_error": "In our tests on 74 crystals, 83 quadrupole couplings of various elements lay typically 10% from the measured ones, and within 25% four times in five, though small ones can be far off."}, "notes": ["The gradients are for atoms at rest. Vzz is the tensor's principal value of largest size. A coupling is the size of eQVzz/h, for the isotope's tabulated quadrupole moment Q (Stone, IAEA, INDC(NDS)-0833, 2021)."], "caution": "Some of these results are doubtful; see the notes after them.", "structure": {"cell": {"a": 4.94, "c": 5.481}, "sites": [["Y", "1a", 0, 0, 0], ["Mg", "2d", "1/3", "2/3", 0.3664], ["Ag", "2d", "1/3", "2/3", 0.859]], "relaxed_in": "r²SCAN", "starting_structure": "a calculated one from the Alexandria database"}, "values": {"sites": {"Y": {"Vzz_1e21_V_per_m2": 12.7, "asymmetry": 0.0}, "Mg": {"Vzz_1e21_V_per_m2": -1.58, "asymmetry": 0.0, "Vzz_axis": "along c (towards a neighbouring Ag)", "isotope": "25Mg", "quadrupole_coupling_size_MHz": 7.58, "highest_NQR_line_MHz": 2.27}, "Ag": {"Vzz_1e21_V_per_m2": -1.68, "asymmetry": 0.0}}}, "ground_state": {"method": "r²SCAN", "program": "dft", "energy_above_hull_meV_per_atom": 93, "magnetic_order": "none"}, "notes_on_the_results": {"notes": ["At Y and Ag, a coarser mesh of k-points may change the gradient by up to a quarter, or by 0.04 × 10²¹ V/m² where it is small."]}, "run_times": {"this_property": ["r²SCAN single point with electric field gradients (5 atoms, 3,888 k-points): 13 s on 16 vCPUs (Intel Xeon).", "r²SCAN single point with electric field gradients (5 atoms, 1,764 k-points): 22 s on 4 vCPUs (Intel Xeon).", "Together these used 4.9 vCPU-minutes."]}}